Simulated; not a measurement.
{"formula": "NiCr5O9", "space_group": "P-3", "property": "altermagnetism and spin splitting", "method": {"name": "r²SCAN+U (U = 2.4 eV on Ni and 1 eV on Cr)", "program": "dft", "known_error": "Its classing of a given order agreed with a second analysis for all 137 antiferromagnets in our tests, so it is as sure as the calculated order and structure."}, "notes": ["These values belong to the calculated collinear order, which may well not be the real one, and another order would have others.", "The remaining notes are on the crystal's structure and ground state.", "A non-collinear magnetic order, of which none was calculated, may be lower.", "In our tests on oxides, the gap in r²SCAN with a U missed measured ones by 0.5 eV on average, and was about as often too wide as too narrow.", "r²SCAN+U can choose the wrong magnetic order, or give one to a crystal that really has none."], "values": {"is_altermagnet": false, "largest_spin_moment_within_a_sphere_μB": 2.42}, "structure": {"cell": {"a": 4.961, "c": 13.616}, "sites": [["Ni", "2d", "1/3", "2/3", 0.0208], ["Cr", "2c", 0, 0, 0.1489], ["Cr", "2c", 0, 0, 0.3472], ["Cr", "2d", "1/3", "2/3", 0.3185], ["Cr", "2d", "1/3", "2/3", 0.5141], ["Cr", "2d", "1/3", "2/3", 0.822], ["O", "6g", 0.0007, 0.3039, 0.7502], ["O", "6g", 0.0305, 0.6835, 0.9123], ["O", "6g", 0.0274, 0.3612, 0.4164]], "relaxed_in": "r²SCAN+U (U = 2.4 eV on Ni and 1 eV on Cr)", "starting_structure": "a calculated one from the Open Quantum Materials Database"}, "ground_state": {"method": "r²SCAN+U", "program": "dft", "energy_above_hull_meV_per_atom": 20, "magnetic_order": "antiferromagnetic"}, "notes_on_the_results": {"notes": ["In the calculated order, spins are opposed in all of the Cr3–Cr4 pairs at 2.66 Å and in all of the Cr1–Cr2 pairs at 2.70 Å. An element's sites are numbered as they come in the structure. The real crystal's pattern can be another.", "It isn't an altermagnet, since an inversion takes one spin's atoms to the other's, which makes the two spins' bands the same at every k-point. None of the orders that were searched is one."]}}